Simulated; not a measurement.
{"formula": "PdInGa5", "space_group": "P4/mmm", "property": "optical response and colour of a metal", "method": {"name": "r²SCAN", "program": "dft", "known_error": "In our tests on 21 metals, its reflectance near 633 nm missed the measured one by 4 percentage points in the median, but by 19 to 28 in copper, TiN and AuAl₂, and in an earlier test by 38 in VN."}, "notes": ["The spectrum is that of independent particles, without local fields or spin–orbit coupling. The free electrons' damping isn't calculated, but taken as 0.1 eV. The transitions between bands are smeared by 0.1 eV, and their lifetimes, which would smooth peaks and dips, are left out.", "A reflectance is a flat surface's at normal incidence, and the colour is that of its mirror reflection in daylight. They and ε are means over polarisations. The film is free-standing and has that mean ε, and the sunlight is AM1.5G. The sphere is far smaller than the wavelength, and a value for a range is a mean over photon energy.", "The lowest plasmon is taken as the first energy at which ε₁ rises through zero with an ε₂ under 2, or under 5 if that zero is sharp. The strongest peak of energy loss can lie far higher. Over 8 eV ε₁ often grazes zero, so the plasmon can be many eV wide, and another zero could have counted. Its energy hasn't been tested against measurement."], "structure": {"cell": {"a": 4.122, "c": 7.855}, "sites": [["Pd", "1a", 0, 0, 0], ["In", "1b", 0, 0, 0.5], ["Ga", "1d", 0.5, 0.5, 0.5], ["Ga", "4i", 0, 0.5, 0.1996]], "relaxed_in": "r²SCAN", "starting_structure": "a calculated one from the Alexandria database"}, "values": {"unscreened_plasma_energy_of_free_electrons_eV": 8.27, "least_unscreened_plasma_energy_over_polarisations_eV": 7.78, "polarisation_of_plasmon_and_onset": "none, as they are those of the mean ε", "lowest_plasmon_eV": 13.24, "interband_onset_eV": null, "reflectance_percent": {"450 nm": 85, "550 nm": 85, "633 nm": 85, "650 nm": 85}, "permittivity_at_633_nm": {"ε1": -38, "ε2": 23}, "interband_ε2": {"0.5 eV": 119, "0.75 eV": 135, "1 eV": 79, "1.25 eV": 47, "1.5 eV": 34, "2 eV": 20, "3 eV": 7.0, "5 eV": 3.2}, "plasmonic_quality_−ε1/ε2_at_633_nm": 1.7, "colour_CIELAB": {"L*": 94, "a*": 0, "b*": 0, "C*": 0}, "sunlight_absorbed_by_an_opaque_piece_percent": 14, "daylight_through_a_10_nm_film_percent": 13, "width_of_hyperbolic_range_eV": 0.0, "absorption_of_a_small_sphere_in_water_um2_per_um3": {"400 to 700 nm": 5.6, "700 to 1350 nm": 1.3}, "mean_interband_ε2_from_800_to_2500_nm": 82}, "ground_state": {"method": "r²SCAN", "program": "dft", "energy_above_hull_meV_per_atom": 156, "magnetic_order": "none"}, "notes_on_the_results": {"notes": ["The free electrons' plasma energy is 8.27 eV (8.5 across c and 7.8 along c). With the transitions between bands, the lowest plasmon lies at 13.24 eV, where the mean ε₁ rises through zero and ε₂, with the free electrons' part, is 0.41.", "The mean ε₂ of the transitions between bands is already over 1 at 0.3 eV, the lowest energy that is looked at, so no onset is given. A clear window, in which it stays under 1 just above the plasmon, is looked for only where the plasmon lies under 5 eV.", "The absorption of a small sphere of it in water has no strong, clear peak between 0.5 and 5 eV, but rises to 101 μm² per μm³ by 5 eV. The sphere's plasmon needs ε₁ near −3.5 and a small ε₂."]}, "run_times": {"this_property": ["r²SCAN single point with independent-particle optics (7 atoms, 432 k-points, 96 bands, k·p interpolation between the k-points): 95 s on 4 vCPUs (Intel Xeon)."]}}